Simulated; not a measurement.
{"formula": "NbV2S6", "space_group": "C2/m", "property": "Bader charges", "method": {"name": "r²SCAN+rVV10, with Bader's analysis of the density", "program": "our DFT code", "known_error": "In our tests on over 100 crystals, our DFT code's and VASP's mean charges of an element differed by 0.01 e in the median, and by about 0.3 e at most, in perchlorates, where our DFT code's match a calculation with all the electrons."}, "notes": ["Sites are numbered by element in the order of the structure's list, and are given only where an element's atoms differ by 0.05 e or more.", "A Bader charge is not an oxidation state: in a salt it's usually smaller, and in an alloy it also counts how the atoms share the space.", "Our own script averages the atoms' charges, and gives any maximum of the density on a bond between two like atoms of a non-metal or metalloid to those atoms.", "Electrons between the atoms, as in an electride, count as an atom's unless the density has a maximum there.", "The remaining notes are on the crystal's structure and ground state.", "Without a U, r²SCAN+rVV10 can turn an insulating sulfide or selenide with moments into a metal, as r²SCAN did GaV₄S₈ in our tests, though most such metals had no gap in HSE06 either.", "r²SCAN+rVV10 can give a metal moments that are too large, or that the real one lacks, and can choose the wrong order."], "caution": "The crystal's structure or ground state is in some doubt; see the notes after the results.", "structure": {"cell": {"a": 15.25, "b": 3.324, "c": 7.113, "beta": 108.57}, "sites": [["Nb", "2a", 0, 0, 0], ["V", "4i", 0.3257, 0, 0.6584], ["S", "4i", 0.1689, 0, 0.0959], ["S", "4i", 0.1672, 0, 0.5756], ["S", "4i", 0.4958, 0, 0.7448]], "relaxed_in": "r²SCAN+rVV10", "starting_structure": "a calculated one from the Alexandria database"}, "values": {"mean_charges_e": {"Nb": 1.95, "V": 1.56, "S": -0.84}, "charges_of_unlike_sites_e": {"S1": -0.86, "S2": -0.81, "S3": -0.86}, "mean_basin_volumes_Å3": {"Nb": 11.7, "V": 8.9, "S": 23.6}}, "ground_state": {"method": "r²SCAN+rVV10", "program": "our DFT code", "energy_above_hull_meV_per_atom": 56, "magnetic_order": "ferromagnetic", "kind_of_order_is_decided_in_this_method": false}, "notes_on_the_results": {"notes": ["The remaining notes are on the crystal's structure and ground state.", "The search of magnetic orders also led to another form, with space group P-1 and 19.35 Å³ per atom, which is 10 meV per atom lower, and which the energy above the hull doesn't count.", "The magnetic order is undecided, since the lowest states are too close to rank with confidence."]}, "run_times": {"this_property": ["Our DFT code, r²SCAN+rVV10 single point with Bader charges (9 atoms, 768 k-points, spin-polarised): 42 s on 16 vCPUs (AMD EPYC)."]}}